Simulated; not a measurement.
{"formula": "Y3TaO7", "space_group": "Cmcm", "property": "orbital make-up of the electronic states", "method": {"name": "r²SCAN, with Löwdin's projections of the states", "program": "our DFT code", "known_error": "In our tests on 61 crystals, our DFT code and VASP agreed within 0.05 eV on a centre and 1 point on a share nine times in ten, but another choice of orbitals often changes a share by 10 to 60% of itself, and typically moves a centre by 0.1 eV, or by 0.3 for an early metal's d and 0.7 for a metal's p."}, "notes": ["Our DFT code projects the states on free atoms' orbitals, made orthogonal by Löwdin's method, and our own script averages over energy, so counts and shares are approximate.", "A shell's centre is the mean energy of the middle 80% of its filled states, over all its element's atoms, and its marks are the means around their 10% and 90% points. Its count includes its share of the bonds, so a formally empty shell has one too.", "What a shell has below the lowest energy that is counted, as in the 2s bands of N, O and F, is left out, so its count can be short.", "Energies are from the valence-band top, and states are counted down to −12 eV. A shell may have gaps between its marks, so its centre is a mean and needn't be a level. Weight in a distant band can pull a mark far out, and the centre too.", "The shares of the highest filled and the lowest empty state are means over any states that are degenerate with them. Those within 0.3 eV can differ, since a flatter band nearby can outweigh that state.", "The rest of the states lies in shells that aren't named, such as most elements' outer s, or in no orbital, as between the atoms. Most metals' empty p shells aren't projected on, so their neighbours' counts and shares take in part of that weight.", "The d shell of Y is wide enough to take in part of the neighbours' states, so its weight in the filled states can be too high.", "These states are calculated without spin–orbit coupling, which would split Ta 5d.", "The remaining notes are on the crystal's structure and ground state.", "In a wide-gap oxide of Ti, V, Nb, Ta, Mo or W, the gap in r²SCAN is typically 0 to 15% below the measured edge of absorption, by our tests.", "With spin–orbit coupling a gap in r²SCAN is usually too narrow, so it needn't be nearer the real one than the gap without."], "values": {"filled_shells": {"Y 4d": {"electrons_per_atom": 1.1, "centre_eV": -2.56, "lower_mark_eV": -4.2, "upper_mark_eV": -1.1}, "Ta 5d": {"electrons_per_atom": 2.3, "centre_eV": -4.06, "lower_mark_eV": -5.3, "upper_mark_eV": -2.2}, "O 2p": {"electrons_per_atom": 4.9, "centre_eV": -2.17, "lower_mark_eV": -4.3, "upper_mark_eV": -0.7}}, "shares_within_0.3_eV_of_the_valence_band_top_percent": {"O 2p": 94, "Y 4d": 3, "the rest": 3}, "shares_within_0.3_eV_of_the_conduction_band_bottom_percent": {"Ta 5d": 71, "O 2p": 16, "Y 4d": 7, "the rest": 6}, "shares_of_the_highest_filled_state_percent": {"O 2p": 96, "Y 4d": 1, "the rest": 2}, "shares_of_the_lowest_empty_state_percent": {"Ta 5d": 81, "O 2p": 10, "Y 4d": 8, "the rest": 1}}, "structure": {"cell": {"a": 7.405, "b": 10.488, "c": 7.466}, "sites": [["Y", "4a", 0, 0, 0], ["Y", "8g", 0.2329, 0.267, 0.25], ["Ta", "4b", 0, 0.5, 0], ["O", "4c", 0, 0.1379, 0.25], ["O", "4c", 0, 0.4342, 0.25], ["O", "4c", 0, 0.8709, 0.25], ["O", "16h", 0.1968, 0.3754, 0.532]], "relaxed_in": "r²SCAN", "starting_structure": "a calculated one from the Materials Project"}, "ground_state": {"method": "r²SCAN", "program": "our DFT code", "energy_above_hull_meV_per_atom": 0, "magnetic_order": "none"}, "run_times": {"this_property": ["Our DFT code, r²SCAN single point with density of states (22 atoms, 4×4×4 k-mesh, 648-point k-mesh for the density of states): 22 s on 16 vCPUs (AMD EPYC)."]}}